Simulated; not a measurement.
{"formula": "Rb2BaP2O7", "space_group": "R32", "property": "refractive index and optical absorption", "method": {"name": "r²SCAN by independent particles, moved to HSE06's gap, without excitons, local fields, phonons or spin–orbit coupling", "program": "dft", "known_error": "In our tests on 54 crystals with direct gaps over 1.2 eV, it missed the refractive index measured below the gap by 3% on average, while Abbe numbers were about a quarter too high, and absorption near the edge was often only half the measured."}, "notes": ["The remaining notes are on the crystal's structure and ground state.", "The gap in r²SCAN is typically 20 to 30% too narrow, by our tests."], "structure": {"cell": {"a": 5.898, "c": 22.553}, "sites": [["Rb", "6c", 0, 0, 0.2016], ["Ba", "3a", 0, 0, 0], ["P", "6c", 0, 0, 0.4287], ["O", "3b", 0, 0, 0.5], ["O", "18f", 0.0498, 0.4786, 0.2544]], "relaxed_in": "r²SCAN", "starting_structure": "a calculated one from the Alexandria database"}, "values": {"refractive_index_at_long_wavelengths": 1.54, "electronic_permittivity": 2.38, "refractive_index_at_589_nm": 1.55, "refractive_index_at_589_nm_by_polarisation": {"across c": 1.56, "along c": 1.54}, "birefringence_at_long_wavelengths": 0.014, "birefringence_at_589_nm": 0.014, "abbe_number": 72, "onset_of_direct_absorption_at_1_per_μm_eV": 7.41, "onset_above_band_gap_eV": 1.46, "onset_of_direct_absorption_at_10_per_μm_eV": 7.88, "direct_absorption_at_589_nm_per_μm": 0, "efficiency_of_an_ideal_solar_cell_0.5_μm_thick_by_direct_absorption_percent": 0.0}, "ground_state": {"method": "r²SCAN", "program": "dft", "energy_above_hull_meV_per_atom": 54, "magnetic_order": "none"}, "notes_on_the_results": {"notes": ["Every transition is moved up by 1.04 eV, which makes the least direct gap 5.97 eV, as in HSE06. That is also its band gap, to within 0.02 eV.", "The transition across r²SCAN's least direct gap, at Γ, is forbidden or nearly so: its Kane energy 2|p|²/m is under 0.01 eV. The first transition at that point whose mean Kane energy is 1 eV or more lies 1.51 eV higher.", "Direct absorption that is under 1 per μm, but can still matter in a thick piece, begins at the least direct gap of 5.97 eV.", "The polarisations' onsets lie close together: their spread, from where one reaches 1 per μm to where all do, is 0.04 eV.", "Up to 13 eV, the mean ε₂, smoothed by 0.1 eV, has peaks of 2.2 at 9.5 eV, 2.5 at 10.9 eV and 2.1 at 12.1 eV.", "The onsets share the error of HSE06's gap. In our tests on crystals other than halides to which it gave 4 to 6 eV, HSE06 missed 14 measured band gaps by 0.4 eV on average, nearly always too narrow, and 28 edges of absorption by as much, either way."]}, "run_times": {"this_property": ["HSE06 single point with band energies (12 atoms, 25 k-points, bands at 3 k-points): 15 s on 16 vCPUs (Intel Xeon).", "r²SCAN single point with independent-particle optics (12 atoms, 108 k-points, 90 bands, k·p interpolation between the k-points): 54 s on 4 vCPUs (Intel Xeon).", "r²SCAN single point with independent-particle optics (12 atoms, 108 k-points, 1 k-point for the optics, 32 empty bands): 24 s on 4 vCPUs (Intel Xeon).", "Together these used 9.2 vCPU-minutes."]}}